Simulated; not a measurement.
{"formula": "SrAu4Ga2Al", "space_group": "R-3m", "property": "electric field gradients and quadrupole couplings", "method": {"name": "r²SCAN", "program": "dft", "known_error": "These runs use's own PAW data, which differ from the ground state's."}, "notes": ["The gradients are for atoms at rest. Vzz is the tensor's principal value of largest size. A coupling is the size of eQVzz/h, for the isotope's tabulated quadrupole moment Q (Stone, IAEA, INDC(NDS)-0833, 2021). A site's number counts its element's sites in the structure's order.", "Spin–orbit coupling is left out, which can move the gradients at and beside Au. In our tests it moved some heavy elements' by next to nothing, and Bi's in Bi₂Se₃ by over half."], "caution": "Some of these results are doubtful; see the notes after them.", "values": {"sites": {"Sr": {"Vzz_1e21_V_per_m2": -0.53, "asymmetry": 0.0, "isotope": "87Sr", "quadrupole_coupling_size_MHz": 3.88, "highest_NQR_line_MHz": 0.646}, "Au1": {"Vzz_1e21_V_per_m2": 4.72, "asymmetry": 0.0, "Vzz_axis": "along c", "isotope": "197Au", "quadrupole_coupling_size_MHz": 62.5, "highest_NQR_line_MHz": 31.2}, "Au2": {"Vzz_1e21_V_per_m2": 11.6, "asymmetry": 0.0, "Vzz_axis": "along c (towards a neighbouring Al)", "isotope": "197Au", "quadrupole_coupling_size_MHz": 154, "highest_NQR_line_MHz": 76.8}, "Ga": {"Vzz_1e21_V_per_m2": 8.56, "asymmetry": 0.0, "isotope": "69Ga", "quadrupole_coupling_size_MHz": 35.4, "highest_NQR_line_MHz": 17.7}, "Al": {"Vzz_1e21_V_per_m2": 0.63, "asymmetry": 0.0, "isotope": "27Al", "quadrupole_coupling_size_MHz": 2.22, "highest_NQR_line_MHz": 0.666}}}, "structure": {"cell": {"a": 4.442, "c": 28.32}, "sites": [["Sr", "3a", 0, 0, 0], ["Au", "6c", 0, 0, 0.141], ["Au", "6c", 0, 0, 0.4075], ["Ga", "6c", 0, 0, 0.2512], ["Al", "3b", 0, 0, 0.5]], "relaxed_in": "r²SCAN", "starting_structure": "a calculated one from the Alexandria database"}, "ground_state": {"method": "r²SCAN", "program": "dft", "energy_above_hull_meV_per_atom": 86, "magnetic_order": "none"}, "notes_on_the_results": {"notes": ["At Au1, a coarser mesh of k-points changes the gradient by 7%.", "By Löwdin's projections in the DFT code, Au1's d orbitals hold 9.64 electrons, and dxy + dx²−y² − (dxz + dyz)/2 − dz² is −0.05, with z along the axis of Vzz; Au2's d orbitals hold 9.60 electrons, and dxy + dx²−y² − (dxz + dyz)/2 − dz² is −0.01, with z along the axis of Vzz. These counts move charge from anions to cations, so they compare only between sites with like neighbours, and to about 0.03 electron. A positive imbalance makes Vzz more positive, but uneven p orbitals, which aren't counted, often outweigh it.", "The gradient at Au1 and Au2 is less sure than the known error says. Those of linear gold(I) were 11 to 38% too small, and those of square-planar gold(III) up to 1.9 mm/s off, most of all where the measured one is near zero.", "At Sr, Ga and Al, a coarser mesh of k-points may change the gradient by up to a quarter, or by 0.04 × 10²¹ V/m² where it is small."]}, "run_times": {"this_property": ["r²SCAN single point with electric field gradients (8 atoms, 2,700 k-points): 49 s on 4 vCPUs (Intel Xeon).", "r²SCAN single point with electric field gradients on a coarser k-mesh as a check (8 atoms, 1,372 k-points): 74 s on 4 vCPUs (Intel Xeon).", "r²SCAN single point (8 atoms, 722 k-points): 23 s on 4 vCPUs (AMD EPYC).", "Together these used 9.7 vCPU-minutes."]}}